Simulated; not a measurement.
{"property": "XPS core-level shifts at a defect", "host": "wurtzite ZnO", "formula": "ZnO", "space_group": "P6_3mc", "defect": "Cu on a site of Zn next to a vacancy of O", "symbol": "Cu_Zn–v_O(-1)", "charge": -1, "series": ["Core-level shifts of the host's atoms around a guest on a site of Zn next to a vacancy of O in wurtzite ZnO"], "method": "Every value is calculated by DFT, and not measured, in the plane-wave PAW program VASP 6.6.1. The cell has 140 sites, on a lattice from r²SCAN in our DFT code, with one mean-value k-point, a cutoff of 410 eV, a finer grid for the density than usual and the PAW files Cu, O and Zn. The start is the lowest state of this charge in an earlier search of many sites, shapes and spins, in r²SCAN and HSE06. Its relaxation is in the meta-GGA r²SCAN, as a closed shell. That state's bonds, charges and core levels are used to choose at most three atoms, within 5.5 Å of the defect. On that structure, r²SCAN, the screened hybrid HSE06 and the GGA PBEsol give each one's binding energy as the difference of two total energies (ΔSCF), without and with a whole core hole. Its electron leaves the cell, the valence electrons relax, and the atoms and the other core electrons are held. The hole has no spin, and there is no spin–orbit coupling. Such an energy holds a constant of the PAW file, so only its shift is given, from a reference in the same supercell. Our own code aligns each cell with the perfect one by its far atoms' core levels, and takes out the potential of a charged defect's images, as Kumagai and Oba's point charges (Phys. Rev. B 89, 195205) in the crystal's calculated static permittivity. Bader charges are from critic2, with the smooth valence density summed in the whole density's basins, so they can differ from all-electron ones. The warm-ups start from neutral atoms' density, which in a charged cell draws a harmless warning from VASP's mixer (BRMIX).", "definitions": "A positive shift is to a higher binding energy. It's that between two peaks of one sample, with one Fermi level, in the limit of few defects. A defect that moves the Fermi level also moves all the peaks together, which isn't counted. A charged defect's own potential is counted, with no screening by free carriers or by a nearby defect of the other sign. The initial-state part is from the Kohn–Sham core level in the ground state, and the screening part is the rest, which is negative where the electrons screen the hole better than at the reference. The final state is the one that an SCF with a closed shell reached, and there are no satellites, widths or intensities. Few atoms lie beside a dilute defect, so a shift doesn't show that its peak could be seen. A small v is a vacancy.", "lab_check": "This method missed its lab check, whose mark was a mean miss of 25%. On 36 shifts of a host's atom with one or two known bonds changed, r²SCAN's mean miss was 0.63 eV, or 56% of the measured shifts' mean size (59% in HSE06 and 52% in PBEsol). Of the 34 that were measured at 0.3 eV or more, it gave 33 the right sign and 1 almost no shift, but it gave the smaller shift of Si–H in silicon the wrong sign. All are lines of O, C, Si, Ge or As, so no metal's line was checked, and none was measured at a lone defect in a bulk crystal. They are of the same bond at a surface, at an interface or in a film, where its strain, screening and charge differ. Our shift was too large in 13 of the 14 where our defect was charged (mostly O–H), and too small in 15 of the 22 where it was neutral. On 6 shifts between two forms of a guest, mostly in heavily doped or implanted samples, r²SCAN's mean miss was 2.55 eV (89%), with every sign right. Most of that miss is from two shifts in SiO₂ between forms of opposite charge, which it made about 2.5 times too large.", "known_error": "In our tests in r²SCAN, a cell about twice as large moved 35 shifts at 16 charged defects by a mean 0.02 eV (1.5% of their mean size) and at most 0.08, and 12 shifts at 6 neutral ones by a mean 0.04 eV (6%) and at most 0.15, at a deep defect in silicon. A cutoff of 600 eV with harder PAW files for the light elements moved 20 shifts by a mean 0.01 eV (0.7%). Like atoms' core levels in the perfect cells differ by up to 0.04 eV, and mostly by under 0.01, so a shift of under 0.1 eV means little. Searching 61 defects again, with three times the random moves, found a lower state at 7 of their 183 stable charges (4%).", "notes": ["Cu's own line isn't given, as no lone form of Cu was calculated as its reference."], "lines": [{"line": "Zn 2p", "atom": "Zn4", "which": "the Zn whose bonds the defect changes most, or one of several such, which is on or near a site of its own, 1.7 Å from the nearest part of the defect", "neighbours_in_r²SCAN": "3 O at 2.01 to 2.02 Å and 1 Cu at 2.52 Å", "Bader_charge_in_r²SCAN_e": 0.95, "against": "the line of Zn in the perfect crystal", "shift_eV": {"r²SCAN": -0.17, "HSE06": -0.2, "PBEsol": -0.15}, "agreement_between_methods": "The three methods agree on the sign. They span 0.05 eV, or 29% of their mean size.", "parts_in_r²SCAN_eV": {"initial_state": 0.46, "screening": -0.63}, "alignment_and_images_included_in_r²SCAN_eV": -0.36, "reference_sites_in_r²SCAN": [{"neighbours": "4 O at 1.97 to 1.98 Å", "Bader_charge_e": 1.27}]}, {"line": "O 1s", "atom": "O6", "which": "the O whose bonds the defect changes most, or one of several such, which is on or near a site of its own, 2.2 Å from the nearest part of the defect", "neighbours_in_r²SCAN": "3 Zn at 1.95 Å and 1 Cu at 2.16 Å", "Bader_charge_in_r²SCAN_e": -1.25, "against": "the line of O in the perfect crystal", "shift_eV": {"r²SCAN": -0.91, "HSE06": -0.99, "PBEsol": -0.84}, "agreement_between_methods": "The three methods agree on the sign. They span 0.15 eV, or 16% of their mean size.", "parts_in_r²SCAN_eV": {"initial_state": -0.75, "screening": -0.16}, "alignment_and_images_included_in_r²SCAN_eV": -0.36, "reference_sites_in_r²SCAN": [{"neighbours": "4 Zn at 1.97 to 1.98 Å", "Bader_charge_e": -1.27}]}, {"line": "Zn 2p", "atom": "Zn18", "which": "of the Zn at and around the defect, the one with the largest negative initial-state shift, which is on or near a site of its own, 3.2 Å from the nearest part of the defect", "neighbours_in_r²SCAN": "4 O at 1.95 to 1.99 Å", "Bader_charge_in_r²SCAN_e": 1.26, "against": "the line of Zn in the perfect crystal", "shift_eV": {"r²SCAN": -0.48, "HSE06": -0.52, "PBEsol": -0.46}, "agreement_between_methods": "The three methods agree on the sign. They span 0.06 eV, or 12% of their mean size.", "parts_in_r²SCAN_eV": {"initial_state": -0.45, "screening": -0.03}, "alignment_and_images_included_in_r²SCAN_eV": -0.35, "reference_sites_in_r²SCAN": [{"neighbours": "4 O at 1.97 to 1.98 Å", "Bader_charge_e": 1.27}]}], "structure_in_r²SCAN": {"shape": "One Cu lies 0.56 Å from a 4-fold site of Zn, with 3 O at 2.14 to 2.16 Å and 3 Zn at 2.52 Å. A 4-fold site of O is empty, 1.42 Å from the Cu.", "largest_force_eV_per_Å": 0.03, "triplet_above_the_closed_shell_at_this_structure_and_k_point_eV": 1.84, "nearest_and_most_shifted_atoms": {"columns": "atom, x, y and z (Å from the defect's middle), Bader charge (e), and initial-state shift (eV; O 1s and Zn 2p) from its own site in the perfect crystal, or for one of the defect's own atoms from its reference", "rows": ["Cu1 0.000 -0.666 0.239 +0.41 –", "Zn2 -1.401 1.428 0.328 +0.95 +0.45", "Zn3 1.401 1.428 0.328 +0.95 +0.45", "Zn4 0.000 0.612 -1.935 +0.95 +0.46", "O5 0.000 -1.172 2.322 -1.25 -0.74", "O6 1.570 -2.070 -0.224 -1.25 -0.75", "O7 -1.570 -2.069 -0.224 -1.25 -0.75", "Zn8 0.001 0.655 2.980 +1.26 -0.45", "O9 1.563 1.560 -2.801 -1.27 -0.38", "O10 -1.561 1.560 -2.804 -1.27 -0.41", "O11 0.000 -1.170 -2.855 -1.27 -0.51", "O12 1.596 3.374 -0.213 -1.27 -0.37", "O13 -1.596 3.374 -0.212 -1.28 -0.37", "O14 -1.615 1.600 2.337 -1.27 -0.43", "O15 1.616 1.601 2.337 -1.27 -0.45", "O16 -3.198 0.691 -0.222 -1.27 -0.46", "O17 3.199 0.690 -0.224 -1.27 -0.46", "Zn18 -1.592 -2.114 -2.174 +1.26 -0.45"]}, "primitive_cell_Å": ["3.2354 0.0000 0.0000", "-1.6177 2.8020 0.0000", "0.0000 0.0000 5.2115"], "supercell_matrix": [[2, 4, -1], [1, -3, -1], [-4, -3, -1]], "nearest_image_Å": 12.4}, "run_times": ["r²SCAN relaxation in VASP, with core levels and a triplet's single point (139 atoms): 1,359 s on 16 vCPUs (AMD EPYC).", "r²SCAN relaxation of the perfect cell in VASP, with core levels (140 atoms): 606 s on 16 vCPUs (AMD EPYC).", "r²SCAN single point in VASP, and its Bader charges in critic2, 2 runs (139 to 140 atoms): 525 to 650 s each on 16 vCPUs (AMD EPYC).", "r²SCAN single points without a core hole and with each, in VASP, from a semilocal warm-up, 3 runs (139 to 140 atoms): 648 to 1,641 s each on 16 vCPUs (AMD EPYC).", "HSE06 single point without a core hole, in VASP, from a semilocal warm-up, 2 runs (139 to 140 atoms): 999 to 1,785 s each on 16 vCPUs (AMD EPYC, Intel Xeon).", "HSE06 single point with a core hole, in VASP, from a semilocal warm-up, 5 runs (139 to 140 atoms): 1,057 to 2,245 s each on 16 vCPUs (AMD EPYC, Intel Xeon).", "PBEsol single points without a core hole and with each, in VASP, from a semilocal warm-up, 3 runs (139 to 140 atoms): 512 to 1,140 s each on 16 vCPUs (AMD EPYC).", "PBEsol single point without a core hole, in VASP, from a semilocal warm-up (140 atoms): 241 s on 16 vCPUs (AMD EPYC)."]}